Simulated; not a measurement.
{"formula": "La2NiIrO6", "space_group": "P-1", "property": "refractive index and optical absorption", "method": {"name": "r²SCAN+U by independent particles, moved to HSE06's gap, without excitons, local fields, phonons or spin–orbit coupling", "program": "dft", "known_error": "We have no test on magnets, and in our tests on 54 other crystals with direct gaps over 1.2 eV, it missed the refractive index measured below the gap by 3% on average."}, "notes": ["Spin–orbit coupling, which is left out, may change the gap and this spectrum.", "The onsets share the error of HSE06's gap. In our tests on 44 magnetic insulators of 3d metals, HSE06 missed the measured gap, mostly an edge of absorption, by 0.7 eV on average, and was usually too wide.", "The remaining notes are on the crystal's structure and ground state.", "The magnetic orders were compared without spin–orbit coupling, which is strong on Ir, and can change which is lowest.", "r²SCAN+U can choose the wrong magnetic order, or give one to a crystal that really has none."], "caution": "Some of these results are doubtful; see the notes after them.", "structure": {"cell": {"a": 5.47, "b": 5.478, "c": 5.532, "alpha": 61.57, "beta": 62.68, "gamma": 62.8}, "sites": [["La", "2i", 0.252, 0.2523, 0.2444], ["Ni", "1a", 0, 0, 0], ["Ir", "1h", 0.5, 0.5, 0.5], ["O", "2i", 0.1743, 0.3328, 0.7679], ["O", "2i", 0.2476, 0.8353, 0.6638], ["O", "2i", 0.3276, 0.7272, 0.1787]], "relaxed_in": "r²SCAN+U (U = 2.4 eV on Ni)", "starting_structure": "a calculated one from the Alexandria database"}, "values": {"refractive_index_at_long_wavelengths": 2.43, "electronic_permittivity": 5.92, "refractive_index_at_589_nm": 2.36, "refractive_index_at_589_nm_by_polarisation": {"at 47° from c": 2.14, "at 61° from b": 2.39, "at 28° from a": 2.54}, "birefringence_at_long_wavelengths": 0.211, "birefringence_at_589_nm": 0.398, "abbe_number": null, "onset_of_direct_absorption_at_1_per_μm_eV": 1.65, "onset_above_band_gap_eV": 0.14, "onset_of_direct_absorption_at_10_per_μm_eV": 1.79, "direct_absorption_at_589_nm_per_μm": 7.2, "efficiency_of_an_ideal_solar_cell_0.5_μm_thick_by_direct_absorption_percent": 23.1}, "ground_state": {"method": "r²SCAN+U", "program": "dft", "energy_above_hull_meV_per_atom": 11, "magnetic_order": "antiferromagnetic"}, "notes_on_the_results": {"notes": ["Every transition is moved up by 1.25 eV, which makes the least direct gap 1.64 eV, as in HSE06. The band gap in HSE06 is 1.51 eV, and without phonons nothing is absorbed between the two.", "The transition across r²SCAN+U's least direct gap is forbidden or nearly so: its Kane energy 2|p|²/m is under 0.01 eV. No transition at that point up to 3.0 eV higher has a mean Kane energy of 1 eV.", "The polarisations' onsets lie close together: their spread, from where one reaches 1 per μm to where all do, is 0.04 eV.", "Up to 9 eV, the mean ε₂, smoothed by 0.1 eV, has peaks of 2.9 at 1.9 eV, 1.2 at 2.5 eV, 2.4 at 4.1 eV and 4.2 at 6.0 eV.", "Light of 589 nm lies above the direct gap, so the index there is the real part of a complex one, which we haven't tested and which can change fast with the wavelength. The mean index doesn't rise from 656 nm to 486, where it is 2.46 and 2.17, so it has no Abbe number.", "Sunlight (AM1.5G) offers 28.6 mA/cm² above the band gap of 1.51 eV, of which a film 500 nm thick on a mirror, with no reflection at its front, absorbs 20.9 by direct transitions. With only the radiative loss of a perfect absorber with that gap, a film's efficiency would be 23.1%. That is as uncertain as the absorption near the edge.", "The shift exceeds the gap that it corrects, so the strength of the absorption near the edge is uncertain. Where that absorption is strong, the index is uncertain too, even at long wavelengths. In a magnet one shift for all transitions is crude, and those within an ion's own shell, which colour many such crystals, are missing. If p, d or f levels of Ir form a band edge, spin–orbit coupling mixes them, which can brighten a weak or forbidden transition, though not one that parity forbids. r²SCAN+U misplaces the f levels of La, so the transitions from or to them are unreliable.", "HSE06 can hold up moments and open a false gap in a compound of a 4d or 5d metal that is really a metal, as many ruthenates and molybdates are.", "The remaining notes are on the crystal's structure and ground state.", "The crystal's relaxation began in space group R-3 with 10 atoms in the primitive cell, and didn't keep that symmetry.", "The crystal lies 11 meV per atom above another structure of this formula, one from the Materials Project in space group P2_1/c.", "The crystal has moments on Ir, which has no U, and in our tests on such compounds so narrow a gap in r²SCAN+U was typically a seventh of HSE06's."]}, "run_times": {"this_property": ["HSE06 single point with band energies (20 atoms, 36 k-points, bands at 8 k-points, spin-polarised): 79 s on 16 vCPUs (AMD EPYC).", "r²SCAN+U single point with independent-particle optics (20 atoms, 200 k-points, 217 bands, k·p interpolation between the k-points, spin-polarised): 3.1 min on 16 vCPUs (Intel Xeon).", "r²SCAN+U single point with independent-particle optics (20 atoms, 200 k-points, 1 k-point for the optics, 92 empty bands, spin-polarised): 2.6 min on 16 vCPUs (Intel Xeon).", "Together these used 1.9 vCPU-hours."]}}